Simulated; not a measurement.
{"material": "rock-salt MgO with 8 Ca for Mg in 16 formula units, with its cations in a quasi-random order, stress-free", "wanted": "its permittivity, soft modes and gap, as a capacitor's dielectric", "series": ["rock-salt MgO with 8 M for Mg in 16 formula units, with its cations in a quasi-random order, stress-free: M changes", "rock-salt MgO with n times 1 Ca for Mg, with its cations in a quasi-random order, stress-free: the share changes"], "method": "Plane-wave PAW DFT in VASP 6.6.1 (a patched build, r10), at 0 K and without spin, in a neutral periodic cell, Mg₈Ca₈O₁₆. It has a cutoff of 600 eV, mostly the GW potentials, a correction for Pulay stress, and 16 k-points, moved a quarter of a step off Γ. Its cations' order is the one in that cell whose pair correlations are nearest to a random alloy's. The learned potential PET-MAD searched for distortions from 34 shaken starts, and PBEsol relaxed its lowest 2 minima and went on from the lowest. As the cell repeats, its added Ca atoms form an endless network of sites under 4 Å apart. Each functional relaxed the atoms and the lattice itself, and went on downhill wherever a vibration at Γ was unstable, alone or with a strain, whose stiffness was taken from the learned potential. So only distortions with this cell's period were tried. Force constants are by central differences: along all 93 directions in PBEsol, and along the soft and polar ones (9 in r²SCAN+rVV10 and 8 in the LDA) in the others, with PBEsol's between the rest. Optical permittivities and Born charges are by perturbation theory, which VASP doesn't have for meta-GGAs. So each permittivity that is labelled r²SCAN+rVV10 has that functional's structure and forces, but PBEsol's optical part and Born charges on that structure. For fields of 1 MV/cm, the atoms are relaxed at fixed strain under the field's forces on their zero-field Born charges, with the symmetry that the field leaves. Gaps are on a finer mesh through Γ. A hybrid's is for the r²SCAN+rVV10 structure, as PBEsol's gap there plus the hybrid's change from it on a coarse mesh. The dielectric-dependent hybrid is PBE0 with its share of exact exchange set to 1 over PBEsol's mean optical permittivity there.", "definitions": "Permittivities are relative and at fixed strain, for one domain with classical ions at 0 K, and have no part from moving walls, hopping defects or carriers. a, b and c are the conventional axes of the ideal rock-salt structure, as this cell deforms them. Where it shears them, values along a, b and c are along the three perpendicular directions that lie nearest to them. A mean is a third of the trace. A numerical range is for every force constant being 0.1 eV/Å² stiffer or softer, and a permittivity is given as over a value where a direction that carries a dipole is too flat to resolve. The permittivity between two fields is the change in electric displacement over the change in field, each applied to the relaxed cell. An axis's soft mode is the lowest transverse vibration that gives at least a tenth of the ions' permittivity along it, or else the one that gives most. Where several give about a tenth, a slight change in the forces can change which that is. A negative frequency is an imaginary one. A polar distortion is one that allows a polarisation which the ions on their ideal sites wouldn't, and may be only a dopant's off-centring. Shifts are from the nearest ideal sites, less the anions' mean shift. Their polarisation has no part from the electrons, and includes that of the atoms that move around a dopant or vacancy, which isn't ferroelectricity. Space groups hold within 0.012 Å, and coordinations are Hoppe's effective ones. A cell's framework is the bonds of the cations on Mg's sites, up to 1.3 times each one's mean length. The cell counts as its phase while it keeps most of the ideal framework's bonds, gains few others, and keeps roughly its shape, so it may be tilted, distorted, or rebuilt around a dopant.", "known_errors": ["Against measurements, where the first method is judged by marks that were set beforehand. In these checks alone, a cell with any polar distortion counts as having a 1/ε of 0, since none of the measured crystals is ferroelectric.", "1/ε of rock-salt oxides at room temperature, in r²SCAN+rVV10, PBEsol and the LDA: 4 values are off by a mean 20%, 32% and 29%, or with signs −18%, −32% and −27% (mark 20%). That passes.", "1/ε between undoped oxides or their axes, in r²SCAN+rVV10, PBEsol and the LDA: 20 changes are off by 23%, 24% and 26% of their mean size (mark 50%); the sign is right in 20, 20 and 20 of 20 (mark 80%). That passes. Scored again afterwards, with each polar cell's own permittivity: 20 changes are off by 24%, 26% and 26% of their mean size; the sign is right in 20, 19 and 20 of 20.", "1/ε with doping or alloying, in rutile, perovskites and MgO, where Al in rutile has only a sign, in r²SCAN+rVV10, PBEsol and the LDA: 7 changes are off by 132%, 122% and 136% of their mean size (mark 50%); the sign is right in 8, 5 and 7 of 10 (mark 80%). That misses. Scored again afterwards, with each polar cell's own permittivity: 7 changes are off by 62%, 72% and 63% of their mean size; the sign is right in 8, 6 and 7 of 10.", "The permittivity in a field has no check against measurements for such oxides.", "Undoped oxides' soft modes at room temperature, in r²SCAN+rVV10, PBEsol and the LDA: 11 values are off by a mean 17%, 27% and 15%, or with signs −14%, −27% and −9% (mark 15%). That misses.", "Undoped oxides' lattice constants at room temperature, in r²SCAN+rVV10, PBEsol and the LDA: 12 values are off by a mean 0.2%, 0.3% and 1.2%, or with signs −0.2%, −0.3% and −1.2% (mark 0.5%). That passes.", "Undoped oxides' optical permittivity, which for the first method is PBEsol's on its structure, in r²SCAN+rVV10, PBEsol and the LDA: 7 values are off by a mean 15%, 16% and 15%, or with signs 15%, 16% and 15% (mark 10%). That misses.", "Undoped oxides' gaps, mostly optical ones, in HSE06, the dielectric-dependent hybrid, r²SCAN+rVV10, PBEsol and the LDA: 18 values are off by a mean 8%, 6%, 29%, 42% and 40%, or with signs −2.6%, 3.0%, −29%, −42% and −40% (mark 10%); 11 changes are off by 38%, 20%, 38%, 48% and 43% of their mean size (mark 50%); the sign is right in 10, 11, 10, 9 and 10 of 11 (mark 80%). That passes.", "Measured films of about Mg₁₃Be₃O₁₆ have a permittivity of 18 (Lee and others), nearly twice MgO's, which this method misses: r²SCAN+rVV10 gives about 9.6, against MgO's 9.5.", "A finer k-mesh moved a soft mode's force constant by up to 0.1 eV/Å² in rutile, anatase and SrTiO₃, which is about 3% of a permittivity of 100, and 30% of one of 1,000. Equivalent axes can differ by as much. Four cases were repeated whole on finer meshes, which moved their gaps by under 1%.", "In the first 63 repeats in Quantum ESPRESSO, with other potentials, PBEsol's 1/ε differed by a median 3%. Soft crystals differed more: KTaO₃'s permittivity was about 330 here and 2,500 there, and BaO's 109 and 75.", "A doped cell is one arrangement, and not an average over them. So the arrangement, and the cell's shape, can decide the sign of a change, and of a trend with the share.", "The learned potential slightly favours polar forms. Of the first 135 cells that were searched again from another seed, two ended lower, by 1 and 4 meV per formula unit. "], "doubts": ["Some of these results are doubtful; see the notes after them."], "static_permittivity_along_a_b_c": {"r²SCAN+rVV10": [26.6, 31.9, 23.1], "PBEsol": [23.6, 27.5, 22.2], "LDA": [20.8, 23.7, 19.9]}, "mean_static_permittivity": {"r²SCAN+rVV10": 27.2, "PBEsol": 24.4, "LDA": 21.5}, "principal_static_permittivities": {"r²SCAN+rVV10": [20.9, 23.4, 37.3], "PBEsol": [20.8, 22.5, 29.9], "LDA": [18.8, 20.2, 25.4]}, "optical_permittivity_along_a_b_c": {"PBEsol on the r²SCAN+rVV10 structure": [3.66, 3.65, 3.66], "PBEsol": [3.66, 3.65, 3.66], "LDA": [3.63, 3.62, 3.63]}, "along b (the most polarisable axis in PBEsol)": {"static_permittivity's_numerical_range": {"r²SCAN+rVV10": [27.4, 41.5], "PBEsol": [25.2, 31.1], "LDA": [22.2, 25.8]}, "permittivity_between_fields_of_±1_MV_per_cm": {"r²SCAN+rVV10": 31.3, "PBEsol": 26.6, "LDA": 23.5}, "polarisation_gained_in_each_field_uC_per_cm2": {"r²SCAN+rVV10": [2.23, 3.13], "PBEsol": [2.17, 2.37], "LDA": [1.93, 2.05]}, "energy_stored_in_each_field_J_per_cm3": {"r²SCAN+rVV10": [1.02, 1.53], "PBEsol": [1.05, 1.17], "LDA": [0.95, 1.02]}}, "soft_mode_along_a_b_c_per_cm": {"r²SCAN+rVV10": [63, 63, 105], "PBEsol": [79, 79, 114], "LDA": [90, 90, 125]}, "its_share_of_the_ions'_permittivity": {"r²SCAN+rVV10": [0.33, 0.5, 0.4], "PBEsol": [0.21, 0.39, 0.33], "LDA": [0.19, 0.35, 0.31]}, "the_cell's_lowest_and_highest_optical_vibration_per_cm": {"PBEsol": [79, 575]}, "gap_eV": {"r²SCAN+rVV10": 4.87, "PBEsol": 4.02, "LDA": 4.3, "HSE06": 5.77, "dielectric-dependent hybrid": 6.74}, "dielectric-dependent_hybrid's_share_of_exact_exchange": 0.274, "space_group": {"r²SCAN+rVV10": "P1, whose arrangement is itself polar", "PBEsol": "P1, barely polar", "LDA": "P1, barely polar"}, "a_b_c_A": {"r²SCAN+rVV10": [4.516, 4.514, 4.515], "PBEsol": [4.519, 4.517, 4.519], "LDA": [4.466, 4.464, 4.466]}, "angles_deg": {"r²SCAN+rVV10": [90.0, 90.3, 90.2], "PBEsol": [90.0, 90.2, 90.2], "LDA": [90.0, 90.2, 90.2]}, "volume_per_formula_unit_A3": {"r²SCAN+rVV10": 23.01, "PBEsol": 23.06, "LDA": 22.26}, "mean_polar_shift_of_Mg_along_a_b_c_A": {"r²SCAN+rVV10": [0.004, 0.011, -0.002], "PBEsol": [0.002, 0.007, -0.001], "LDA": [0.001, 0.005, -0.001]}, "polarisation_of_the_ions'_shifts_by_formal_charges_uC_per_cm2": {"r²SCAN+rVV10": 1.0, "PBEsol": 0.5, "LDA": 0.4}, "what_explains_them_in_r²SCAN+rVV10": {"by_element": {"Ca": {"mean_bond_A": 2.305, "shortest_bond_A": 2.226, "coordination": 5.9, "largest_shift_A": 0.07, "mean_PBEsol_born_charge_along_a_b_c_e": [2.35, 2.33, 2.35]}, "Mg": {"mean_bond_A": 2.196, "shortest_bond_A": 2.103, "coordination": 5.8, "largest_shift_A": 0.12, "mean_PBEsol_born_charge_along_a_b_c_e": [2.07, 2.08, 2.07]}, "O": {"largest_shift_A": 0.18, "mean_PBEsol_born_charge_along_a_b_c_e": [-2.21, -2.2, -2.21]}}, "framework's_bonds": {"ideal": 96, "lost": 0, "new": 0}, "valence_edge": {"over_the_mean_potential_at_the_oxygen_cores_eV": 121.31, "elements'_shares": {"O": 0.98}}, "conduction_edge": {"over_the_mean_potential_at_the_oxygen_cores_eV": 126.18, "elements'_shares": {"Ca": 0.4, "O": 0.32, "Mg": 0.27}}}, "changes": {"from": "rock-salt MgO, stress-free", "1000 over the mean static permittivity": {"r²SCAN+rVV10": -68.9, "PBEsol": -58.2, "LDA": -59.8, "methods_agree_on_the_sign": "yes"}, "the permittivity between fields of ±1 MV/cm along the most polarisable axis": {"r²SCAN+rVV10": 21.83, "PBEsol": 16.5, "LDA": 14.1, "methods_agree_on_the_sign": "yes"}, "the gap, in eV": {"r²SCAN+rVV10": -0.88, "PBEsol": -0.63, "LDA": -0.74, "HSE06": -0.89, "dielectric-dependent hybrid": -1.37, "methods_agree_on_the_sign": "yes"}}, "r²SCAN+rVV10_structure": {"cell_A": [[4.496, 4.504, 4.505], [4.516, 4.504, -4.526], [-4.515, 4.524, -4.505]], "fractional_positions": {"Ca": "0.2494 0.0040 0.7466; 0.0001 0.0038 0.0029; 0.9957 0.7548 0.7391; 0.0006 0.4985 0.5005; 0.2572 0.4932 0.2566; 0.7471 0.4990 0.7472; 0.5035 0.4926 0.0040; 0.7446 0.7547 0.0012", "Mg": "0.0082 0.2374 0.2560; 0.2651 0.2369 0.0172; 0.4993 0.2521 0.7498; 0.2516 0.7573 0.4919; 0.4953 0.0051 0.4913; 0.7454 0.0055 0.2494; 0.7441 0.2510 0.4932; 0.4970 0.7578 0.2560", "O": "0.9896 0.0111 0.4775; 0.9959 0.2490 0.7462; 0.0130 0.4745 0.0127; 0.4992 0.0110 0.0115; 0.2605 0.0005 0.2599; 0.4971 0.5043 0.4985; 0.0008 0.7611 0.2623; 0.2625 0.4858 0.7519; 0.2607 0.2383 0.4989; 0.5110 0.2289 0.2613; 0.7273 0.0227 0.7277; 0.4879 0.7615 0.7262; 0.2629 0.7506 0.0128; 0.7507 0.4873 0.2620; 0.7484 0.2383 0.0096; 0.7280 0.7715 0.4781"}}, "notes_on_the_results": {"doubts": ["In r²SCAN+rVV10 a vibration that carries a dipole is so soft that the static permittivity along b (the most polarisable axis in PBEsol) is uncertain by more than 20%."]}, "run_times": ["a search with the learned potential PET-MAD, 3 runs (16 to 32 atoms): 26 to 111 s each on 16 vCPUs (AMD EPYC, Intel Xeon).", "PBEsol relaxation in VASP, 3 runs (32 atoms): 268 to 450 s each on 32 vCPUs (AMD EPYC, Intel Xeon).", "PBEsol forces on displaced atoms in VASP, 14 runs (32 atoms): 646 to 1,272 s each on 32 vCPUs (AMD EPYC, Intel Xeon).", "r²SCAN+rVV10 relaxation in VASP (32 atoms): 683 s on 32 vCPUs (AMD EPYC).", "PBEsol permittivity and Born charges by perturbation theory in VASP, 2 runs (32 atoms): 584 to 675 s each on 32 vCPUs (AMD EPYC).", "r²SCAN+rVV10 forces on displaced atoms in VASP, 6 runs (32 atoms): 319 to 788 s each on 32 vCPUs (AMD EPYC, Intel Xeon).", "r²SCAN+rVV10 relaxation under constant forces in VASP, 4 runs (32 atoms): 511 to 1,430 s each on 32 vCPUs (AMD EPYC, Intel Xeon).", "r²SCAN+rVV10 levels on a fine mesh in VASP (32 atoms): 309 s on 32 vCPUs (Intel Xeon).", "PBEsol relaxation under constant forces in VASP, 2 runs (32 atoms): 232 to 356 s each on 32 vCPUs (AMD EPYC, Intel Xeon).", "PBEsol levels on a fine mesh in VASP, 2 runs (32 atoms): 165 to 205 s each on 32 vCPUs (AMD EPYC, Intel Xeon).", "LDA relaxation in VASP (32 atoms): 297 s on 32 vCPUs (AMD EPYC).", "LDA forces on displaced atoms in VASP, 2 runs (32 atoms): 499 to 617 s each on 32 vCPUs (AMD EPYC).", "LDA permittivity and Born charges by perturbation theory in VASP (32 atoms): 688 s on 32 vCPUs (Intel Xeon).", "LDA relaxation under constant forces in VASP, 2 runs (32 atoms): 355 to 397 s each on 32 vCPUs (AMD EPYC).", "LDA levels on a fine mesh in VASP (32 atoms): 294 s on 32 vCPUs (AMD EPYC).", "HSE06 single point in VASP, 3 runs (16 to 32 atoms): 140 to 1,024 s each on 32 vCPUs (AMD EPYC, Intel Xeon).", "dielectric-dependent hybrid single point in VASP (32 atoms): 1,426 s on 32 vCPUs (AMD EPYC).", "PBEsol relaxation in VASP, 4 runs (16 atoms): 27 to 160 s each on 16 vCPUs (AMD EPYC, Intel Xeon).", "PBEsol forces on displaced atoms in VASP, 2 runs (16 atoms): 86 to 248 s each on 16 vCPUs (AMD EPYC).", "r²SCAN+rVV10 relaxation in VASP, 2 runs (16 atoms): 439 to 951 s each on 16 vCPUs (AMD EPYC).", "PBEsol permittivity and Born charges by perturbation theory in VASP, 2 runs (16 atoms): 111 to 528 s each on 16 vCPUs (AMD EPYC, Intel Xeon).", "r²SCAN+rVV10 forces on displaced atoms in VASP, 2 runs (16 atoms): 383 to 694 s each on 16 vCPUs (AMD EPYC).", "LDA relaxation in VASP, 2 runs (16 atoms): 36 to 184 s each on 16 vCPUs (AMD EPYC, Intel Xeon).", "LDA forces on displaced atoms in VASP, 2 runs (16 atoms): 42 to 131 s each on 16 vCPUs (AMD EPYC).", "PBEsol levels on a fine mesh in VASP, 2 runs (16 atoms): 38 to 185 s each on 16 vCPUs (AMD EPYC, Intel Xeon)."]}